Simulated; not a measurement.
{"material": "amorphous Hf₀.₆La₀.₄O₁.₅₄N₀.₁₇ on GaN", "family": "amorphous insulators on GaN and silicon carbide", "design": {"channel": "GaN", "host": "Hf", "guest": "La", "share": 0.4, "nitrogen": 0.1}, "what": "one periodic stack of amorphous Hf₀.₆La₀.₄O₁.₅₄N₀.₁₇ and GaN(0001), with two interfaces", "formula": "Ga120Hf22La15H18N127O65", "method": "Quenched from the melt with the learned potential PET-MAD, and partly relaxed in r²SCAN with the channel's inner planes held. The barriers use this stack's line-up, HSE06 edges for the channel, and dielectric-dependent PBE0 edges for the vibrating glass. The channel is two mirrored halves, whose backs are capped with hydrogen and face each other across a gap.", "check_against_measurements": {"summary": "Barriers for holes were compared with 18 photoemission values from three groups, mostly of simple oxides on GaN. A change of insulator within one group's values was 0.63 eV off, against 1.03 eV for predicting no change, but among the metal oxides alone it was hardly better than predicting no change. Barriers for electrons failed the same check (1.6 eV off, no better than no change), and oxynitrides, the interface's own dipole and the other properties are unchecked.", "properties": {"barrier for holes": {"bar": "missed, with an error in a change of 0.63 eV, where 0.5 was allowed and predicting no change gives 1.03", "least_change_taken_as_resolved": "0.65 eV"}}, "failed": {"barrier for electrons": "an error in a change of 1.63 eV, against a bar of 0.50 and 1.60 for predicting no change"}}, "known_limit": "Against 12 measured cases on GaN and SiC, ten of this method's conduction edges were within about 0.8 eV, as often high as low. MgO's was about 3 eV too low, and that of an oxide of Al and Ti 1.5 eV too high. So a change in the barrier for electrons between insulators was no better than predicting none.", "caveats": ["By our own rule, a cell is partly crystallised if its cations' strongest Bragg peak is over half a perfect crystal's. Glassy ones have 0.15 to 0.4 of it, and some lie between.", "The hybrid's gaps of these glasses can miss those of real films by about 2 eV either way. Silica's is 9.9 eV against a measured 8.9 (Afanas'ev and Stesmans, 2000), and MgO's barriers on GaN are 2.3 eV for holes and 0.1 for electrons, against a measured 1.2 and 2.8 (Supardan and colleagues, 2019)."], "against_photoemission": "This very pair wasn't compared. In the check's HfO₂ on GaN, the barrier for holes is 0.31 eV above the median of 2 series of measurements (whose values span 1.3 eV). Nitrogen moves the valence edge, and this design may miss by another amount.", "quench_ps": 13.8, "partly_crystallised": false, "strongest_bragg_peak_of_the_cations": 0.261, "barriers_ev": {"electrons": 1.462, "holes": 0.223}, "r2scan_gap_at_one_k_point_ev": 2.235, "largest_force_left_ev_angstrom": 0.122, "structure_from_learned_potential": {"lattice_angstrom": [[9.567, 5.524, 0.0], [-9.567, 5.524, 0.0], [0.0, 0.0, 45.593]], "sites_fractional": [["Ga", 0.9927, 0.4984, 0.6171], ["Ga", 0.1619, 0.8365, 0.6153], ["Ga", 0.9917, 0.9933, 0.6156], ["Ga", 0.1722, 0.3337, 0.6162], ["Ga", 0.3294, 0.6585, 0.614], ["Ga", 0.3324, 0.1666, 0.6164], ["Ga", 0.5024, 0.4999, 0.6159], ["Ga", 0.6653, 0.8299, 0.6154], ["Ga", 0.5009, 0.9984, 0.6146], ["Ga", 0.6617, 0.3278, 0.6139], ["Ga", 0.8308, 0.6607, 0.6131], ["Ga", 0.8288, 0.1618, 0.6139], ["N", 0.1623, 0.6659, 0.603], ["N", 0.334, 0.9998, 0.6019], ["N", 0.1622, 0.1615, 0.6028], ["N", 0.3342, 0.4965, 0.6004], ["N", 0.4972, 0.8293, 0.602], ["N", 0.4955, 0.3316, 0.601], ["N", 0.6662, 0.666, 0.6009], ["N", 0.8299, 0.9966, 0.6007], ["N", 0.6644, 0.1622, 0.6001], ["N", 0.8297, 0.4944, 0.6001], ["N", 0.9958, 0.8305, 0.6006], ["N", 0.0008, 0.3328, 0.6036], ["Ga", 0.1656, 0.6665, 0.559], ["Ga", 0.3337, 0.0004, 0.5587], ["Ga", 0.1663, 0.1661, 0.5591], ["Ga", 0.3337, 0.4991, 0.5581], ["Ga", 0.5001, 0.833, 0.5586], ["Ga", 0.499, 0.3333, 0.5584], ["Ga", 0.6661, 0.6664, 0.5582], ["Ga", 0.8331, 0.9993, 0.5581], ["Ga", 0.6663, 0.1661, 0.5577], ["Ga", 0.8333, 0.4992, 0.5579], ["Ga", 0.9997, 0.8333, 0.558], ["Ga", 0.0007, 0.3339, 0.5593], ["N", 0.0, 0.5, 0.5444], ["N", 0.1667, 0.8333, 0.5444], ["N", 0.0, 0.0, 0.5444], ["N", 0.1667, 0.3333, 0.5444], ["N", 0.3333, 0.6667, 0.5444], ["N", 0.3333, 0.1667, 0.5444], ["N", 0.5, 0.5, 0.5444], ["N", 0.6667, 0.8333, 0.5444], ["N", 0.5, 0.0, 0.5444], ["N", 0.6667, 0.3333, 0.5444], ["N", 0.8333, 0.6667, 0.5444], ["N", 0.8333, 0.1667, 0.5444], ["Ga", 0.0, 0.5, 0.5015], ["Ga", 0.1667, 0.8333, 0.5015], ["Ga", 0.0, 0.0, 0.5015], ["Ga", 0.1667, 0.3333, 0.5015], ["Ga", 0.3333, 0.6667, 0.5015], ["Ga", 0.3333, 0.1667, 0.5015], ["Ga", 0.5, 0.5, 0.5015], ["Ga", 0.6667, 0.8333, 0.5015], ["Ga", 0.5, 0.0, 0.5015], ["Ga", 0.6667, 0.3333, 0.5015], ["Ga", 0.8333, 0.6667, 0.5015], ["Ga", 0.8333, 0.1667, 0.5015], ["N", 0.1667, 0.6667, 0.4874], ["N", 0.3333, 1.0, 0.4874], ["N", 0.1667, 0.1667, 0.4874], ["N", 0.3333, 0.5, 0.4874], ["N", 0.5, 0.8333, 0.4874], ["N", 0.5, 0.3333, 0.4874], ["N", 0.6667, 0.6667, 0.4874], ["N", 0.8333, 1.0, 0.4874], ["N", 0.6667, 0.1667, 0.4874], ["N", 0.8333, 0.5, 0.4874], ["N", 0.0, 0.8333, 0.4874], ["N", 1.0, 0.3333, 0.4874], ["Ga", 0.1667, 0.6667, 0.4445], ["Ga", 0.3333, 1.0, 0.4445], ["Ga", 0.1667, 0.1667, 0.4445], ["Ga", 0.3333, 0.5, 0.4445], ["Ga", 0.5, 0.8333, 0.4445], ["Ga", 0.5, 0.3333, 0.4445], ["Ga", 0.6667, 0.6667, 0.4445], ["Ga", 0.8333, 1.0, 0.4445], ["Ga", 0.6667, 0.1667, 0.4445], ["Ga", 0.8333, 0.5, 0.4445], ["Ga", 0.0, 0.8333, 0.4445], ["Ga", 1.0, 0.3333, 0.4445], ["N", 0.0, 0.5, 0.4305], ["N", 0.1667, 0.8333, 0.4305], ["N", 0.0, 0.0, 0.4305], ["N", 0.1667, 0.3333, 0.4305], ["N", 0.3333, 0.6667, 0.4305], ["N", 0.3333, 0.1667, 0.4305], ["N", 0.5, 0.5, 0.4305], ["N", 0.6667, 0.8333, 0.4305], ["N", 0.5, 0.0, 0.4305], ["N", 0.6667, 0.3333, 0.4305], ["N", 0.8333, 0.6667, 0.4305], ["N", 0.8333, 0.1667, 0.4305], ["Ga", 0.0, 0.5, 0.3875], ["Ga", 0.1667, 0.8333, 0.3875], ["Ga", 0.0, 0.0, 0.3875], ["Ga", 0.1667, 0.3333, 0.3875], ["Ga", 0.3333, 0.6667, 0.3875], ["Ga", 0.3333, 0.1667, 0.3875], ["Ga", 0.5, 0.5, 0.3875], ["Ga", 0.6667, 0.8333, 0.3875], ["Ga", 0.5, 0.0, 0.3875], ["Ga", 0.6667, 0.3333, 0.3875], ["Ga", 0.8333, 0.6667, 0.3875], ["Ga", 0.8333, 0.1667, 0.3875], ["N", 0.1667, 0.6667, 0.3735], ["N", 0.3333, 1.0, 0.3735], ["N", 0.1667, 0.1667, 0.3735], ["N", 0.3333, 0.5, 0.3735], ["N", 0.5, 0.8333, 0.3735], ["N", 0.5, 0.3333, 0.3735], ["N", 0.6667, 0.6667, 0.3735], ["N", 0.8333, 1.0, 0.3735], ["N", 0.6667, 0.1667, 0.3735], ["N", 0.8333, 0.5, 0.3735], ["N", 0.0, 0.8333, 0.3735], ["N", 1.0, 0.3333, 0.3735], ["H", 0.3333, 1.0, 0.3511], ["H", 0.1667, 0.1667, 0.3511], ["H", 0.3333, 0.5, 0.3511], ["H", 0.5, 0.8333, 0.3511], ["H", 0.6667, 0.6667, 0.3511], ["H", 0.6667, 0.1667, 0.3511], ["H", 0.8333, 0.5, 0.3511], ["H", 0.0, 0.8333, 0.3511], ["H", 1.0, 0.3333, 0.3511], ["Ga", 0.0016, 0.5013, 0.9963], ["Ga", 0.1705, 0.839, 0.0007], ["Ga", 0.0017, 0.0007, 0.9999], ["Ga", 0.1675, 0.3319, 0.9986], ["Ga", 0.3312, 0.6644, 0.0004], ["Ga", 0.3386, 0.172, 0.0008], ["Ga", 0.5019, 0.5043, 0.0023], ["Ga", 0.6682, 0.8332, 0.0012], ["Ga", 0.5012, 0.0006, 0.0027], ["Ga", 0.673, 0.3343, 0.0003], ["Ga", 0.8368, 0.6679, 0.0008], ["Ga", 0.8388, 0.169, 0.0003], ["N", 0.1659, 0.6684, 0.013], ["N", 0.3368, 0.0044, 0.015], ["N", 0.1687, 0.1672, 0.0133], ["N", 0.3306, 0.4977, 0.0144], ["N", 0.4986, 0.8315, 0.0144], ["N", 0.5066, 0.3374, 0.0141], ["N", 0.6707, 0.6688, 0.0152], ["N", 0.8358, 0.0014, 0.0144], ["N", 0.6705, 0.1669, 0.0143], ["N", 0.8382, 0.5015, 0.0136], ["N", 0.0032, 0.8364, 0.0143], ["N", 0.0034, 0.3365, 0.0132], ["Ga", 0.1659, 0.6662, 0.0563], ["Ga", 0.3334, 0.0005, 0.0575], ["Ga", 0.1667, 0.167, 0.0566], ["Ga", 0.3322, 0.4992, 0.0571], ["Ga", 0.4996, 0.8325, 0.0573], ["Ga", 0.5012, 0.3338, 0.0571], ["Ga", 0.6677, 0.6671, 0.0575], ["Ga", 0.834, 0.0005, 0.0571], ["Ga", 0.6678, 0.1672, 0.0573], ["Ga", 0.8348, 0.5004, 0.0566], ["Ga", 0.0004, 0.834, 0.0571], ["Ga", 0.0009, 0.3345, 0.0563], ["N", 0.0, 0.5, 0.071], ["N", 0.1667, 0.8333, 0.071], ["N", 0.0, 0.0, 0.071], ["N", 0.1667, 0.3333, 0.071], ["N", 0.3333, 0.6667, 0.071], ["N", 0.3333, 0.1667, 0.071], ["N", 0.5, 0.5, 0.071], ["N", 0.6667, 0.8333, 0.071], ["N", 0.5, 0.0, 0.071], ["N", 0.6667, 0.3333, 0.071], ["N", 0.8333, 0.6667, 0.071], ["N", 0.8333, 0.1667, 0.071], ["Ga", 0.0, 0.5, 0.1139], ["Ga", 0.1667, 0.8333, 0.1139], ["Ga", 0.0, 0.0, 0.1139], ["Ga", 0.1667, 0.3333, 0.1139], ["Ga", 0.3333, 0.6667, 0.1139], ["Ga", 0.3333, 0.1667, 0.1139], ["Ga", 0.5, 0.5, 0.1139], ["Ga", 0.6667, 0.8333, 0.1139], ["Ga", 0.5, 0.0, 0.1139], ["Ga", 0.6667, 0.3333, 0.1139], ["Ga", 0.8333, 0.6667, 0.1139], ["Ga", 0.8333, 0.1667, 0.1139], ["N", 0.1667, 0.6667, 0.128], ["N", 0.3333, 1.0, 0.128], ["N", 0.1667, 0.1667, 0.128], ["N", 0.3333, 0.5, 0.128], ["N", 0.5, 0.8333, 0.128], ["N", 0.5, 0.3333, 0.128], ["N", 0.6667, 0.6667, 0.128], ["N", 0.8333, 1.0, 0.128], ["N", 0.6667, 0.1667, 0.128], ["N", 0.8333, 0.5, 0.128], ["N", 0.0, 0.8333, 0.128], ["N", 1.0, 0.3333, 0.128], ["Ga", 0.1667, 0.6667, 0.1709], ["Ga", 0.3333, 1.0, 0.1709], ["Ga", 0.1667, 0.1667, 0.1709], ["Ga", 0.3333, 0.5, 0.1709], ["Ga", 0.5, 0.8333, 0.1709], ["Ga", 0.5, 0.3333, 0.1709], ["Ga", 0.6667, 0.6667, 0.1709], ["Ga", 0.8333, 1.0, 0.1709], ["Ga", 0.6667, 0.1667, 0.1709], ["Ga", 0.8333, 0.5, 0.1709], ["Ga", 0.0, 0.8333, 0.1709], ["Ga", 1.0, 0.3333, 0.1709], ["N", 0.0, 0.5, 0.1849], ["N", 0.1667, 0.8333, 0.1849], ["N", 0.0, 0.0, 0.1849], ["N", 0.1667, 0.3333, 0.1849], ["N", 0.3333, 0.6667, 0.1849], ["N", 0.3333, 0.1667, 0.1849], ["N", 0.5, 0.5, 0.1849], ["N", 0.6667, 0.8333, 0.1849], ["N", 0.5, 0.0, 0.1849], ["N", 0.6667, 0.3333, 0.1849], ["N", 0.8333, 0.6667, 0.1849], ["N", 0.8333, 0.1667, 0.1849], ["Ga", 0.0, 0.5, 0.2279], ["Ga", 0.1667, 0.8333, 0.2279], ["Ga", 0.0, 0.0, 0.2279], ["Ga", 0.1667, 0.3333, 0.2279], ["Ga", 0.3333, 0.6667, 0.2279], ["Ga", 0.3333, 0.1667, 0.2279], ["Ga", 0.5, 0.5, 0.2279], ["Ga", 0.6667, 0.8333, 0.2279], ["Ga", 0.5, 0.0, 0.2279], ["Ga", 0.6667, 0.3333, 0.2279], ["Ga", 0.8333, 0.6667, 0.2279], ["Ga", 0.8333, 0.1667, 0.2279], ["N", 0.1667, 0.6667, 0.2419], ["N", 0.3333, 1.0, 0.2419], ["N", 0.1667, 0.1667, 0.2419], ["N", 0.3333, 0.5, 0.2419], ["N", 0.5, 0.8333, 0.2419], ["N", 0.5, 0.3333, 0.2419], ["N", 0.6667, 0.6667, 0.2419], ["N", 0.8333, 1.0, 0.2419], ["N", 0.6667, 0.1667, 0.2419], ["N", 0.8333, 0.5, 0.2419], ["N", 0.0, 0.8333, 0.2419], ["N", 1.0, 0.3333, 0.2419], ["H", 0.3333, 1.0, 0.2643], ["H", 0.1667, 0.1667, 0.2643], ["H", 0.3333, 0.5, 0.2643], ["H", 0.5, 0.8333, 0.2643], ["H", 0.6667, 0.6667, 0.2643], ["H", 0.6667, 0.1667, 0.2643], ["H", 0.8333, 0.5, 0.2643], ["H", 0.0, 0.8333, 0.2643], ["H", 1.0, 0.3333, 0.2643], ["N", 0.0061, 0.496, 0.9546], ["O", 0.368, 0.577, 0.8334], ["Hf", 0.4926, 0.1594, 0.6797], ["O", 0.1083, 0.1256, 0.8938], ["La", 0.5691, 0.4299, 0.7472], ["O", 0.2636, 0.9097, 0.9016], ["O", 0.3614, 0.1846, 0.9604], ["O", 0.4698, 0.9959, 0.856], ["O", 0.6075, 0.3013, 0.7106], ["O", 0.8255, 0.998, 0.9121], ["O", 0.9962, 0.3143, 0.911], ["Hf", 0.9417, 0.2127, 0.8077], ["O", 0.7131, 0.8559, 0.7112], ["N", 0.7989, 0.4837, 0.9024], ["La", 0.9571, 0.6626, 0.7408], ["La", 0.6326, 0.7037, 0.8177], ["O", 0.8231, 0.6412, 0.6539], ["La", 0.3618, 0.7467, 0.8693], ["O", 0.5119, 0.5219, 0.6561], ["Hf", 0.2485, 0.6173, 0.7442], ["O", 0.9591, 0.4853, 0.6579], ["O", 0.746, 0.5937, 0.7084], ["Hf", 0.2222, 0.3089, 0.742], ["N", 0.9797, 0.8577, 0.709], ["O", 0.4174, 0.6816, 0.7113], ["O", 0.5115, 0.9975, 0.6574], ["Hf", 0.1368, 0.0109, 0.6836], ["O", 0.6032, 0.818, 0.8526], ["O", 0.5835, 0.2126, 0.7662], ["Hf", 0.0163, 0.1557, 0.9291], ["O", 0.1177, 0.6118, 0.776], ["Hf", 0.5715, 0.7839, 0.7461], ["La", 0.0362, 0.7314, 0.8129], ["Hf", 0.7588, 0.6222, 0.8803], ["O", 0.9743, 0.4077, 0.8173], ["O", 0.6882, 0.1571, 0.9103], ["La", 0.3469, 0.993, 0.7541], ["Hf", 0.7303, 0.2239, 0.7351], ["O", 0.1706, 0.6139, 0.9013], ["La", 0.7063, 0.039, 0.8669], ["O", 0.7554, 0.1602, 0.8259], ["Hf", 0.8331, 0.3482, 0.9284], ["O", 0.7255, 0.8997, 0.7739], ["O", 0.1695, 0.7181, 0.7216], ["La", 0.9218, 0.9903, 0.7432], ["O", 0.9859, 0.9979, 0.9584], ["O", 0.4226, 0.1824, 0.9042], ["O", 0.117, 0.1542, 0.7117], ["Hf", 0.493, 0.6689, 0.9355], ["O", 0.3084, 0.0192, 0.7057], ["O", 0.5008, 0.0061, 0.9607], ["O", 0.1952, 0.6855, 0.8329], ["La", 0.3386, 0.3914, 0.8621], ["Hf", 0.3462, 0.0607, 0.8686], ["Hf", 0.1648, 0.4853, 0.9321], ["O", 0.322, 0.6381, 0.6544], ["O", 0.8404, 0.2474, 0.7713], ["Hf", 0.8238, 0.8221, 0.9373], ["O", 0.8577, 0.7494, 0.8433], ["O", 0.855, 0.6895, 0.9606], ["O", 0.351, 0.5128, 0.9078], ["La", 0.5518, 0.3899, 0.9317], ["O", 0.3353, 0.2387, 0.764], ["O", 0.4988, 0.5195, 0.9623], ["Hf", 0.3649, 0.5086, 0.6809], ["O", 0.3737, 0.2163, 0.8406], ["La", 0.7247, 0.3296, 0.8068], ["O", 0.5875, 0.5205, 0.8543], ["Hf", 0.8098, 0.7757, 0.6819], ["O", 0.1773, 0.445, 0.7159], ["O", 0.0553, 0.1809, 0.7732], ["O", 0.1476, 0.3193, 0.8253], ["La", 0.0489, 0.7079, 0.9239], ["Hf", 0.6844, 0.9957, 0.6821], ["O", 0.4098, 0.8035, 0.7612], ["O", 0.7964, 0.542, 0.7809], ["O", 0.8387, 0.1628, 0.9589], ["Hf", 0.779, 0.463, 0.6792], ["O", 0.8136, 0.1401, 0.6546], ["Hf", 0.3535, 0.026, 0.9383], ["O", 0.68, 0.8391, 0.6565], ["O", 0.1928, 0.8756, 0.9606], ["O", 0.8313, 0.1318, 0.7132], ["O", 0.649, 0.6497, 0.9134], ["O", 0.5684, 0.0426, 0.7121], ["La", 0.1924, 0.1231, 0.8053], ["O", 0.5197, 0.8429, 0.9121], ["O", 0.2514, 0.4696, 0.7717], ["O", 0.3217, 0.6389, 0.9594], ["La", 0.2954, 0.7971, 0.6799], ["O", 0.1479, 0.9525, 0.8475], ["N", 0.1218, 0.9086, 0.7773], ["La", 0.0001, 0.318, 0.6825], ["O", 0.1536, 0.3129, 0.957], ["O", 0.1999, 0.3528, 0.6571], ["Hf", 0.9886, 0.9535, 0.8674], ["O", 0.3286, 0.1558, 0.6577], ["O", 0.8703, 0.4111, 0.7148], ["Hf", 0.1849, 0.5198, 0.8105], ["O", 0.9699, 0.9638, 0.6564], ["N", 0.6427, 0.3078, 0.6542], ["O", 0.9318, 0.0508, 0.8364], ["N", 0.9222, 0.8074, 0.9001], ["O", 0.3946, 0.4066, 0.7155], ["N", 0.6605, 0.8316, 0.9599], ["Hf", 0.6615, 0.0027, 0.9384], ["O", 0.5505, 0.6194, 0.7653], ["O", 0.6893, 0.3321, 0.9595], ["O", 0.1612, 0.8648, 0.6556]]}, "structure_after_r2scan": {"lattice_angstrom": [[9.567, 5.524, 0.0], [-9.567, 5.524, 0.0], [0.0, 0.0, 45.593]], "sites_fractional": [["Ga", 0.9933, 0.5, 0.617], ["Ga", 0.1623, 0.8388, 0.6155], ["Ga", 0.9928, 0.9956, 0.6155], ["Ga", 0.1726, 0.3362, 0.6164], ["Ga", 0.3303, 0.6615, 0.6142], ["Ga", 0.3331, 0.1688, 0.6161], ["Ga", 0.5025, 0.5022, 0.6163], ["Ga", 0.666, 0.8319, 0.6154], ["Ga", 0.5013, 0.0003, 0.6145], ["Ga", 0.6626, 0.3298, 0.6138], ["Ga", 0.8316, 0.6629, 0.6132], ["Ga", 0.8294, 0.1633, 0.6139], ["N", 0.1627, 0.6679, 0.6029], ["N", 0.3345, 0.0018, 0.6016], ["N", 0.163, 0.1642, 0.6026], ["N", 0.3348, 0.4991, 0.6005], ["N", 0.4983, 0.8314, 0.6018], ["N", 0.4963, 0.3343, 0.601], ["N", 0.6666, 0.6675, 0.6009], ["N", 0.8307, 0.9983, 0.6005], ["N", 0.6652, 0.164, 0.5999], ["N", 0.8307, 0.4969, 0.6], ["N", 0.9963, 0.8325, 0.6005], ["N", 0.0012, 0.3344, 0.6033], ["Ga", 0.1656, 0.6668, 0.5592], ["Ga", 0.3337, 0.0006, 0.5587], ["Ga", 0.1663, 0.1665, 0.5592], ["Ga", 0.3339, 0.4995, 0.5583], ["Ga", 0.5002, 0.8333, 0.5586], ["Ga", 0.4991, 0.3337, 0.5586], ["Ga", 0.6662, 0.6666, 0.5584], ["Ga", 0.8331, 0.9995, 0.5582], ["Ga", 0.6664, 0.1663, 0.5578], ["Ga", 0.8333, 0.4995, 0.558], ["Ga", 0.9997, 0.8334, 0.5581], ["Ga", 0.0008, 0.3341, 0.5594], ["N", 0.0, 0.5, 0.5444], ["N", 0.1667, 0.8333, 0.5444], ["N", 0.0, 0.0, 0.5444], ["N", 0.1667, 0.3333, 0.5444], ["N", 0.3333, 0.6667, 0.5444], ["N", 0.3333, 0.1667, 0.5444], ["N", 0.5, 0.5, 0.5444], ["N", 0.6667, 0.8333, 0.5444], ["N", 0.5, 0.0, 0.5444], ["N", 0.6667, 0.3333, 0.5444], ["N", 0.8333, 0.6667, 0.5444], ["N", 0.8333, 0.1667, 0.5444], ["Ga", 0.0, 0.5, 0.5015], ["Ga", 0.1667, 0.8333, 0.5015], ["Ga", 0.0, 0.0, 0.5015], ["Ga", 0.1667, 0.3333, 0.5015], ["Ga", 0.3333, 0.6667, 0.5015], ["Ga", 0.3333, 0.1667, 0.5015], ["Ga", 0.5, 0.5, 0.5015], ["Ga", 0.6667, 0.8333, 0.5015], ["Ga", 0.5, 0.0, 0.5015], ["Ga", 0.6667, 0.3333, 0.5015], ["Ga", 0.8333, 0.6667, 0.5015], ["Ga", 0.8333, 0.1667, 0.5015], ["N", 0.1667, 0.6667, 0.4874], ["N", 0.3333, 1.0, 0.4874], ["N", 0.1667, 0.1667, 0.4874], ["N", 0.3333, 0.5, 0.4874], ["N", 0.5, 0.8333, 0.4874], ["N", 0.5, 0.3333, 0.4874], ["N", 0.6667, 0.6667, 0.4874], ["N", 0.8333, 1.0, 0.4874], ["N", 0.6667, 0.1667, 0.4874], ["N", 0.8333, 0.5, 0.4874], ["N", 0.0, 0.8333, 0.4874], ["N", 1.0, 0.3333, 0.4874], ["Ga", 0.1667, 0.6667, 0.4445], ["Ga", 0.3333, 1.0, 0.4445], ["Ga", 0.1667, 0.1667, 0.4445], ["Ga", 0.3333, 0.5, 0.4445], ["Ga", 0.5, 0.8333, 0.4445], ["Ga", 0.5, 0.3333, 0.4445], ["Ga", 0.6667, 0.6667, 0.4445], ["Ga", 0.8333, 1.0, 0.4445], ["Ga", 0.6667, 0.1667, 0.4445], ["Ga", 0.8333, 0.5, 0.4445], ["Ga", 0.0, 0.8333, 0.4445], ["Ga", 1.0, 0.3333, 0.4445], ["N", 0.0, 0.5, 0.4305], ["N", 0.1667, 0.8333, 0.4305], ["N", 0.0, 0.0, 0.4305], ["N", 0.1667, 0.3333, 0.4305], ["N", 0.3333, 0.6667, 0.4305], ["N", 0.3333, 0.1667, 0.4305], ["N", 0.5, 0.5, 0.4305], ["N", 0.6667, 0.8333, 0.4305], ["N", 0.5, 0.0, 0.4305], ["N", 0.6667, 0.3333, 0.4305], ["N", 0.8333, 0.6667, 0.4305], ["N", 0.8333, 0.1667, 0.4305], ["Ga", 0.0, 0.5, 0.3875], ["Ga", 0.1667, 0.8333, 0.3875], ["Ga", 0.0, 0.0, 0.3875], ["Ga", 0.1667, 0.3333, 0.3875], ["Ga", 0.3333, 0.6667, 0.3875], ["Ga", 0.3333, 0.1667, 0.3875], ["Ga", 0.5, 0.5, 0.3875], ["Ga", 0.6667, 0.8333, 0.3875], ["Ga", 0.5, 0.0, 0.3875], ["Ga", 0.6667, 0.3333, 0.3875], ["Ga", 0.8333, 0.6667, 0.3875], ["Ga", 0.8333, 0.1667, 0.3875], ["N", 0.1667, 0.6667, 0.3735], ["N", 0.3333, 1.0, 0.3735], ["N", 0.1667, 0.1667, 0.3735], ["N", 0.3333, 0.5, 0.3735], ["N", 0.5, 0.8333, 0.3735], ["N", 0.5, 0.3333, 0.3735], ["N", 0.6667, 0.6667, 0.3735], ["N", 0.8333, 1.0, 0.3735], ["N", 0.6667, 0.1667, 0.3735], ["N", 0.8333, 0.5, 0.3735], ["N", 0.0, 0.8333, 0.3735], ["N", 1.0, 0.3333, 0.3735], ["H", 0.3333, 1.0, 0.3511], ["H", 0.1667, 0.1667, 0.3511], ["H", 0.3333, 0.5, 0.3511], ["H", 0.5, 0.8333, 0.3511], ["H", 0.6667, 0.6667, 0.3511], ["H", 0.6667, 0.1667, 0.3511], ["H", 0.8333, 0.5, 0.3511], ["H", 0.0, 0.8333, 0.3511], ["H", 1.0, 0.3333, 0.3511], ["Ga", 0.0004, 0.5004, 0.9962], ["Ga", 0.1698, 0.8384, 0.001], ["Ga", 0.0, 0.9993, 0.9996], ["Ga", 0.1661, 0.3306, 0.9985], ["Ga", 0.3299, 0.6633, 0.0003], ["Ga", 0.3373, 0.1708, 0.0008], ["Ga", 0.5008, 0.5035, 0.0022], ["Ga", 0.667, 0.8321, 0.0008], ["Ga", 0.5003, 0.0, 0.0025], ["Ga", 0.6717, 0.3337, 0.0002], ["Ga", 0.836, 0.6674, 0.0008], ["Ga", 0.8374, 0.1677, 1.0], ["N", 0.1654, 0.6678, 0.0131], ["N", 0.3365, 0.0039, 0.0152], ["N", 0.1672, 0.166, 0.0133], ["N", 0.3294, 0.4967, 0.0144], ["N", 0.4975, 0.8307, 0.0143], ["N", 0.5053, 0.3366, 0.0141], ["N", 0.6698, 0.6679, 0.0152], ["N", 0.8349, 0.0005, 0.0143], ["N", 0.6697, 0.1664, 0.0142], ["N", 0.8369, 0.5009, 0.0137], ["N", 0.0026, 0.8361, 0.0144], ["N", 0.0023, 0.3353, 0.0132], ["Ga", 0.1657, 0.6661, 0.0562], ["Ga", 0.3334, 0.0004, 0.0575], ["Ga", 0.1663, 0.1668, 0.0565], ["Ga", 0.332, 0.4991, 0.057], ["Ga", 0.4994, 0.8324, 0.0571], ["Ga", 0.5012, 0.3338, 0.0569], ["Ga", 0.6676, 0.6671, 0.0574], ["Ga", 0.8338, 0.0004, 0.0569], ["Ga", 0.6677, 0.1671, 0.0571], ["Ga", 0.8346, 0.5003, 0.0564], ["Ga", 0.0003, 0.834, 0.057], ["Ga", 0.0007, 0.3343, 0.0561], ["N", 0.0, 0.5, 0.071], ["N", 0.1667, 0.8333, 0.071], ["N", 0.0, 0.0, 0.071], ["N", 0.1667, 0.3333, 0.071], ["N", 0.3333, 0.6667, 0.071], ["N", 0.3333, 0.1667, 0.071], ["N", 0.5, 0.5, 0.071], ["N", 0.6667, 0.8333, 0.071], ["N", 0.5, 0.0, 0.071], ["N", 0.6667, 0.3333, 0.071], ["N", 0.8333, 0.6667, 0.071], ["N", 0.8333, 0.1667, 0.071], ["Ga", 0.0, 0.5, 0.1139], ["Ga", 0.1667, 0.8333, 0.1139], ["Ga", 0.0, 0.0, 0.1139], ["Ga", 0.1667, 0.3333, 0.1139], ["Ga", 0.3333, 0.6667, 0.1139], ["Ga", 0.3333, 0.1667, 0.1139], ["Ga", 0.5, 0.5, 0.1139], ["Ga", 0.6667, 0.8333, 0.1139], ["Ga", 0.5, 0.0, 0.1139], ["Ga", 0.6667, 0.3333, 0.1139], ["Ga", 0.8333, 0.6667, 0.1139], ["Ga", 0.8333, 0.1667, 0.1139], ["N", 0.1667, 0.6667, 0.128], ["N", 0.3333, 1.0, 0.128], ["N", 0.1667, 0.1667, 0.128], ["N", 0.3333, 0.5, 0.128], ["N", 0.5, 0.8333, 0.128], ["N", 0.5, 0.3333, 0.128], ["N", 0.6667, 0.6667, 0.128], ["N", 0.8333, 1.0, 0.128], ["N", 0.6667, 0.1667, 0.128], ["N", 0.8333, 0.5, 0.128], ["N", 0.0, 0.8333, 0.128], ["N", 1.0, 0.3333, 0.128], ["Ga", 0.1667, 0.6667, 0.1709], ["Ga", 0.3333, 1.0, 0.1709], ["Ga", 0.1667, 0.1667, 0.1709], ["Ga", 0.3333, 0.5, 0.1709], ["Ga", 0.5, 0.8333, 0.1709], ["Ga", 0.5, 0.3333, 0.1709], ["Ga", 0.6667, 0.6667, 0.1709], ["Ga", 0.8333, 1.0, 0.1709], ["Ga", 0.6667, 0.1667, 0.1709], ["Ga", 0.8333, 0.5, 0.1709], ["Ga", 0.0, 0.8333, 0.1709], ["Ga", 1.0, 0.3333, 0.1709], ["N", 0.0, 0.5, 0.1849], ["N", 0.1667, 0.8333, 0.1849], ["N", 0.0, 0.0, 0.1849], ["N", 0.1667, 0.3333, 0.1849], ["N", 0.3333, 0.6667, 0.1849], ["N", 0.3333, 0.1667, 0.1849], ["N", 0.5, 0.5, 0.1849], ["N", 0.6667, 0.8333, 0.1849], ["N", 0.5, 0.0, 0.1849], ["N", 0.6667, 0.3333, 0.1849], ["N", 0.8333, 0.6667, 0.1849], ["N", 0.8333, 0.1667, 0.1849], ["Ga", 0.0, 0.5, 0.2279], ["Ga", 0.1667, 0.8333, 0.2279], ["Ga", 0.0, 0.0, 0.2279], ["Ga", 0.1667, 0.3333, 0.2279], ["Ga", 0.3333, 0.6667, 0.2279], ["Ga", 0.3333, 0.1667, 0.2279], ["Ga", 0.5, 0.5, 0.2279], ["Ga", 0.6667, 0.8333, 0.2279], ["Ga", 0.5, 0.0, 0.2279], ["Ga", 0.6667, 0.3333, 0.2279], ["Ga", 0.8333, 0.6667, 0.2279], ["Ga", 0.8333, 0.1667, 0.2279], ["N", 0.1667, 0.6667, 0.2419], ["N", 0.3333, 1.0, 0.2419], ["N", 0.1667, 0.1667, 0.2419], ["N", 0.3333, 0.5, 0.2419], ["N", 0.5, 0.8333, 0.2419], ["N", 0.5, 0.3333, 0.2419], ["N", 0.6667, 0.6667, 0.2419], ["N", 0.8333, 1.0, 0.2419], ["N", 0.6667, 0.1667, 0.2419], ["N", 0.8333, 0.5, 0.2419], ["N", 0.0, 0.8333, 0.2419], ["N", 1.0, 0.3333, 0.2419], ["H", 0.3333, 1.0, 0.2643], ["H", 0.1667, 0.1667, 0.2643], ["H", 0.3333, 0.5, 0.2643], ["H", 0.5, 0.8333, 0.2643], ["H", 0.6667, 0.6667, 0.2643], ["H", 0.6667, 0.1667, 0.2643], ["H", 0.8333, 0.5, 0.2643], ["H", 0.0, 0.8333, 0.2643], ["H", 1.0, 0.3333, 0.2643], ["N", 0.003, 0.4946, 0.9547], ["O", 0.3626, 0.5775, 0.8334], ["Hf", 0.4928, 0.1639, 0.6795], ["O", 0.1049, 0.123, 0.8937], ["La", 0.5681, 0.4324, 0.7471], ["O", 0.2567, 0.907, 0.9019], ["O", 0.3585, 0.1805, 0.9607], ["O", 0.459, 0.9941, 0.856], ["O", 0.6092, 0.3076, 0.7098], ["O", 0.8227, 0.9956, 0.9114], ["O", 0.9922, 0.3122, 0.9113], ["Hf", 0.9343, 0.2106, 0.8075], ["O", 0.7125, 0.858, 0.7112], ["N", 0.7952, 0.4815, 0.9027], ["La", 0.9608, 0.6715, 0.7409], ["La", 0.6283, 0.7029, 0.8178], ["O", 0.8235, 0.6446, 0.6537], ["La", 0.3563, 0.7467, 0.8692], ["O", 0.5098, 0.5255, 0.6562], ["Hf", 0.2496, 0.6236, 0.7449], ["O", 0.9588, 0.4865, 0.6575], ["O", 0.7479, 0.5995, 0.7084], ["Hf", 0.2216, 0.3151, 0.7423], ["N", 0.9811, 0.8639, 0.7085], ["O", 0.4176, 0.6875, 0.7115], ["O", 0.5107, 0.0005, 0.6568], ["Hf", 0.137, 0.0191, 0.6836], ["O", 0.5972, 0.8207, 0.8523], ["O", 0.582, 0.2178, 0.7651], ["Hf", 0.0118, 0.1529, 0.9288], ["O", 0.1146, 0.6131, 0.7762], ["Hf", 0.5728, 0.7871, 0.7466], ["La", 0.0298, 0.7315, 0.8134], ["Hf", 0.7549, 0.6188, 0.8804], ["O", 0.967, 0.4051, 0.817], ["O", 0.6824, 0.155, 0.9103], ["La", 0.3432, 0.9922, 0.7537], ["Hf", 0.7289, 0.227, 0.7346], ["O", 0.167, 0.6117, 0.9019], ["La", 0.6984, 0.0412, 0.8662], ["O", 0.7457, 0.1576, 0.8244], ["Hf", 0.8285, 0.3464, 0.9285], ["O", 0.7268, 0.9024, 0.774], ["O", 0.1822, 0.7398, 0.7237], ["La", 0.9225, 0.9945, 0.7431], ["O", 0.982, 0.9954, 0.9583], ["O", 0.4166, 0.1791, 0.9044], ["O", 0.1163, 0.1627, 0.711], ["Hf", 0.4892, 0.666, 0.9353], ["O", 0.3089, 0.0284, 0.7054], ["O", 0.4993, 0.0049, 0.9608], ["O", 0.184, 0.6787, 0.8337], ["La", 0.3352, 0.3923, 0.8618], ["Hf", 0.3359, 0.0584, 0.8689], ["Hf", 0.1609, 0.4818, 0.9321], ["O", 0.3228, 0.6448, 0.6545], ["O", 0.8378, 0.2478, 0.7705], ["Hf", 0.8201, 0.8195, 0.9369], ["O", 0.8496, 0.7493, 0.8431], ["O", 0.8535, 0.6909, 0.9608], ["O", 0.3459, 0.5074, 0.9082], ["La", 0.5448, 0.3861, 0.9315], ["O", 0.3328, 0.2449, 0.7643], ["O", 0.4962, 0.5178, 0.9624], ["Hf", 0.3635, 0.5142, 0.6812], ["O", 0.3657, 0.2141, 0.8409], ["La", 0.7257, 0.3347, 0.8058], ["O", 0.5827, 0.517, 0.8544], ["Hf", 0.8089, 0.7782, 0.6821], ["O", 0.1777, 0.4536, 0.7159], ["O", 0.0537, 0.1869, 0.7727], ["O", 0.1414, 0.3185, 0.8252], ["La", 0.0464, 0.7063, 0.9245], ["Hf", 0.6833, 0.9977, 0.6819], ["O", 0.4127, 0.8067, 0.7622], ["O", 0.799, 0.5527, 0.7809], ["O", 0.8336, 0.1588, 0.9589], ["Hf", 0.7801, 0.4668, 0.6791], ["O", 0.8136, 0.1414, 0.6543], ["Hf", 0.351, 0.0232, 0.9383], ["O", 0.6793, 0.8418, 0.6562], ["O", 0.1925, 0.8734, 0.961], ["O", 0.8286, 0.1333, 0.7128], ["O", 0.6444, 0.645, 0.9134], ["O", 0.5656, 0.0463, 0.7113], ["La", 0.1869, 0.1237, 0.8052], ["O", 0.5152, 0.8401, 0.9121], ["O", 0.2531, 0.4757, 0.7718], ["O", 0.3187, 0.6354, 0.9596], ["La", 0.2965, 0.8043, 0.6804], ["O", 0.1383, 0.9516, 0.8474], ["N", 0.1162, 0.909, 0.7769], ["La", 0.9991, 0.3194, 0.6832], ["O", 0.149, 0.309, 0.9572], ["O", 0.1991, 0.3581, 0.657], ["Hf", 0.9786, 0.9515, 0.8675], ["O", 0.3298, 0.1613, 0.657], ["O", 0.8708, 0.4142, 0.7146], ["Hf", 0.1789, 0.5185, 0.8105], ["O", 0.9712, 0.9693, 0.6559], ["N", 0.6449, 0.3107, 0.6539], ["O", 0.9236, 0.0513, 0.8366], ["N", 0.9178, 0.8027, 0.8998], ["O", 0.3938, 0.4125, 0.7156], ["N", 0.6565, 0.829, 0.9596], ["Hf", 0.6575, 0.9999, 0.9379], ["O", 0.5514, 0.6229, 0.7659], ["O", 0.6853, 0.3314, 0.9595], ["O", 0.1615, 0.8687, 0.6554]]}, "definitions": "The barrier for holes is the channel's valence edge less the insulator's, and that for electrons is the insulator's conduction edge less the channel's. By our own rule, the glass's valence edge passes over one filled level for every 20 anions, which in oxides usually puts it 0.2 to 0.7 eV under the highest, and with nitrogen can put it further. Its conduction edge passes over up to as many empty levels that are spread over fewer than ten atoms.", "run_times": ["r²SCAN and HSE06 on the channel's crystal (4 atoms): 11 s on 16 vCPUs (Intel Xeon).", "melt, quench and vibrations of the glass with PET-MAD, 6 runs (95 atoms): 2,082 to 2,188 s each on 4 vCPUs (AMD EPYC).", "r²SCAN relaxation of the glass in the DFT code, 6 runs (95 atoms): 188 to 1,425 s each on 16 vCPUs (AMD EPYC, Intel Xeon).", "levels of the glass in the DFT code, once with HSE06 and twice with dielectric-dependent PBE0, 6 runs (95 atoms): 432 to 1,003 s each on 16 vCPUs (AMD EPYC, Intel Xeon).", "melt and quench of the insulator on the channel with PET-MAD, 10 runs (277 atoms): 626 to 1,708 s each on 16 vCPUs (AMD EPYC, Intel Xeon).", "r²SCAN relaxation of the stack in the DFT code, 10 runs (367 atoms): 410 to 1,575 s each on 16 vCPUs (AMD EPYC, Intel Xeon)."]}